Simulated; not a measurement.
{"formula": "TlBeInF4", "space_group": "P2_1/m", "property": "band gap", "method": {"name": "HSE06, without phonons or spin–orbit coupling, but for the values that name the coupling", "program": "dft", "known_error": "In our tests on 150 semiconductors to which it gave 1 to 4 eV, HSE06 missed the measured gap by 0.3 eV on average, and was up to about 1 eV too narrow in ionic ones."}, "notes": ["HSE06's band edges were sought on its k-mesh, at points where the ground state's bands lie at or near their edges, and where its own levels pointed to a narrower gap. So a place that symmetry doesn't fix is usually taken from those bands, and is only rough.", "The change that spin–orbit coupling makes to the gap is from HSE06 made self-consistent with it.", "In our tests on five halides of Tl or Pb, HSE06's gap with the coupling was 0.4 to 1.0 eV narrower than the measured one.", "Coordinates of k are in the reciprocal axes of the conventional cell."], "structure": {"cell": {"a": 5.9, "b": 5.616, "c": 7.173, "beta": 101.07}, "sites": [["Tl", "2e", 0.2191, 0.25, 0.0932], ["Be", "2e", 0.4974, 0.25, 0.7184], ["In", "2e", 0.8302, 0.25, 0.4335], ["F", "2e", 0.4588, 0.25, 0.4978], ["F", "2e", 0.7617, 0.25, 0.7915], ["F", "4f", 0.3877, 0.0246, 0.7921]], "relaxed_in": "r²SCAN", "starting_structure": "a calculated one from the Alexandria database"}, "values": {"band_gap_eV": 2.48, "gap_type": "indirect", "valence_top_at": "zone-boundary point k = (0, 0, 0.5)", "conduction_bottom_at": "near k = (0, 0.16, 0)", "least_direct_gap_eV": 2.84, "least_direct_gap_at": "near k = (0.29, 0, −0.44)", "band_gap_with_spin_orbit_eV": 2.36, "least_direct_gap_with_spin_orbit_eV": 2.79}, "ground_state": {"method": "r²SCAN", "program": "dft", "energy_above_hull_meV_per_atom": 20, "band_gap_eV": 2.08, "band_gap_with_spin_orbit_eV": 1.95, "magnetic_order": "none"}, "run_times": {"this_property": ["HSE06 single point with band energies, 2 runs (14 atoms): 8 s (18 k-points, bands at 3 k-points) and 19 s (40 k-points, bands at 6 k-points) on 16 vCPUs (Intel Xeon).", "HSE06+SOC single point with band energies (14 atoms, 18 k-points, bands at 3 k-points): 36 s on 16 vCPUs (Intel Xeon).", "Together these used 17 vCPU-minutes."]}}